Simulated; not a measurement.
{"formula": "Zr2Fe2Co2GaAl", "space_group": "P-4m2", "property": "altermagnetism and spin splitting", "method": {"name": "r²SCAN", "program": "The DFT code and BoltzTraP2 26.3.1", "known_error": "Its classing of a given order agreed with a second analysis for all 137 antiferromagnets in our tests, and r²SCAN overstated the largest splitting by 40% in the one metal that we set against photoemission (Yang et al., arXiv:2405.12575)."}, "notes": ["The remaining notes are on the crystal's structure and ground state.", "r²SCAN puts the magnetic metals Cr, Fe and Co too low in energy beside many of their compounds, so one that has been made can seem unstable, most of all where that element is among its competing phases.", "r²SCAN can give a metal moments that are too large, or that the real one lacks, and can choose the wrong order."], "values": {"is_altermagnet": true, "largest_spin_moment_within_a_sphere_μB": 2.22, "wave_type": "d", "mean_splitting_in_the_top_1_eV_of_filled_states_eV": 0.09, "mean_splitting_in_the_bottom_1_eV_of_empty_states_eV": 0.07, "largest_splitting_in_those_filled_states_eV": 0.632, "largest_spin_polarisation_of_a_current_percent": 36, "is_clearly_below_other_sorts_of_order": null, "best_other_order_less_best_altermagnet_meV_per_magnetic_atom": 48}, "structure": {"cell": {"a": 4.373, "c": 5.97}, "sites": [["Zr", "1a", 0, 0, 0], ["Zr", "1c", 0.5, 0.5, 0.5], ["Fe", "2g", 0, 0.5, 0.2529], ["Co", "2g", 0, 0.5, 0.7451], ["Ga", "1b", 0.5, 0.5, 0], ["Al", "1d", 0, 0, 0.5]], "relaxed_in": "r²SCAN", "starting_structure": "a calculated one from the Open Quantum Materials Database"}, "ground_state": {"method": "r²SCAN", "program": "dft", "energy_above_hull_meV_per_atom": 157, "magnetic_order": "antiferromagnetic"}, "notes_on_the_results": {"notes": ["In the calculated order, spins are opposed in all of the Co–Fe pairs at 2.94 Å and in all at 3.03 Å. The real crystal's pattern can be another.", "It is an altermagnet, of d-wave type. No translation or inversion takes one spin's atoms to the other's, but a fourfold rotoinversion does. So the two spins' bands are split, with a sign that changes across two surfaces through Γ. Of the orders that were searched, the best that isn't an altermagnet lies 48 meV per Fe or Co atom higher. An order that alternates from cell to cell is no altermagnet. For each of the 5 distinct ways to double the cell, the one that is most like this order was also run, with no atom moved from this order's own relaxed structure. The lowest of those, which alternates across the (110) planes, lies 67 meV per Fe or Co atom higher. The energy that is given for the best other order counts the lowest of the doubled cells too.", "The splittings leave out spin–orbit coupling, and are between each band and the same band of the other spin at its k-point. A mean splitting is over a mesh of 1,009 k-points that is skewed to keep off the planes where symmetry allows no splitting. The largest splitting found in the top 1 eV of the filled states is 0.63 eV, between −0.44 and +0.19 eV from the Fermi level, at a point near k = (0.25, 0, 0.14). Bands are paired in order of energy, which understates a splitting where they cross. By BoltzTraP2, at 300 K and with one relaxation time for both spins, a current is polarised by up to 36%, one way along [0 1 0] and the other way along [1 0 0]. Here k is in the reciprocal axes of the conventional cell."]}, "run_times": {"this_property": ["r²SCAN single point with band energies (8 atoms, 768 k-points, bands at 504 k-points, spin-polarised): 49 s on 16 vCPUs (Intel Xeon).", "BoltzTraP2, band interpolation and Boltzmann transport for one spin (8 atoms, 5 bands, 324 irreducible k-points): 4 s on 16 vCPUs (AMD EPYC).", "r²SCAN single point (8 atoms, 432 k-points, spin-polarised): 35 s on 4 vCPUs (Intel Xeon).", "r²SCAN single point, 5 runs (16 atoms, spin-polarised): from 38 s to 2.7 min (both of those: 216 k-points) on 16 vCPUs, summing to 6.0 min.", "Together these used 1.9 vCPU-hours."]}}